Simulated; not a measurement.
{"series": "Ir in the voids of amorphous diborides", "what_changes": "the metal", "about": "These values are gathered from the members' own records, and the series may have further members that aren't given here. A pair of members is compared in the methods that have both. The methods disagree on it if two put it in opposite orders, each by more than any stated margin, and it's otherwise too close to tell if one is within that margin. Signs are counted likewise. A percentage is null where the mean size is within the margin. Agreement between methods doesn't show that they're right.", "quantities": [{"quantity": "the mean solution energy of an extra atom that was put into a void, against its element, in eV", "methods_and_checks": ["Plane-wave PAW DFT, on paths that a learned potential proposed, in cells of 100 to 120 atoms that learned potentials quenched. The other methods are single points on them, and PBEsol's and RPBE's are scaled to their own volumes. This missed its check. It rests on three loose measurements of Cu's activation energy, with a mark of 25% on average. The last probably includes the energy of solution, and our mean top over the element is 58% under it. We found no value that we could use for amorphous Ta–N, Ta–Si–N, Ti–Si–N, W–N or a carbide. In 32 scored cases in metallic glasses the same barrier was on average 53% off, and too low in all. So these single hops' barriers and rates shouldn't be taken for those of long-range diffusion. No solution energy was checked. Sites differ, so in nitrides and carbides a case's mean solution energy has a standard error of about 0.24 eV (34% of its typical size), and its mean barrier one of 0.23 eV (18%). In other hosts those are 0.16 eV (26%) and 0.18 eV (16%)."], "members": [{"member": "amorphous TiB₂", "note": "In 2 of 6 places it took a host atom's site. Its record has doubts on 5 of 6 places.", "r²SCAN": -1.1, "PBEsol": -1.21, "RPBE": -1.03}, {"member": "amorphous ZrB₂", "note": "In 2 of 6 places it took a host atom's site. Its record has doubts on 2 of 6 places.", "r²SCAN": -0.83, "PBEsol": -0.77, "RPBE": -0.73}, {"member": "amorphous TaB₂", "note": "In 1 of 6 places it took a host atom's site. Its record has doubts on 1 of 6 places.", "r²SCAN": 0.25, "PBEsol": 0.01, "RPBE": 0.22}], "agreement": {"margin": 0.05, "all methods": {"on_each_member's_sign": {"agree": 2, "disagree": 0, "too_close_to_tell": 1}, "on_each_pair's_order": {"agree": 3, "disagree": 0}}, "PBEsol against r²SCAN": {"on_each_member's_sign": {"agree": 2, "disagree": 0, "too_close_to_tell": 1}, "on_each_pair's_order": {"agree": 3, "disagree": 0}, "mean_difference": -0.0967, "mean_absolute_difference_as_percent_of_the_mean_size": 18.8, "mean_absolute_difference_in_changes_between_members_as_percent_of_their_mean_size": 22.2}, "RPBE against r²SCAN": {"on_each_member's_sign": {"agree": 3, "disagree": 0}, "on_each_pair's_order": {"agree": 3, "disagree": 0}, "mean_difference": 0.0467, "mean_absolute_difference_as_percent_of_the_mean_size": 9.2, "mean_absolute_difference_in_changes_between_members_as_percent_of_their_mean_size": 9.6}}}, {"quantity": "the mean barrier of the lowest single hop that was found from where it came to rest, in eV", "methods_and_checks": ["Plane-wave PAW DFT, on paths that a learned potential proposed, in cells of 100 to 120 atoms that learned potentials quenched. The other methods are single points on them, and PBEsol's and RPBE's are scaled to their own volumes. This missed its check. It rests on three loose measurements of Cu's activation energy, with a mark of 25% on average. The last probably includes the energy of solution, and our mean top over the element is 58% under it. We found no value that we could use for amorphous Ta–N, Ta–Si–N, Ti–Si–N, W–N or a carbide. In 32 scored cases in metallic glasses the same barrier was on average 53% off, and too low in all. So these single hops' barriers and rates shouldn't be taken for those of long-range diffusion. No solution energy was checked. Sites differ, so in nitrides and carbides a case's mean solution energy has a standard error of about 0.24 eV (34% of its typical size), and its mean barrier one of 0.23 eV (18%). In other hosts those are 0.16 eV (26%) and 0.18 eV (16%)."], "members": [{"member": "amorphous TiB₂", "note": "In 2 of 6 places it took a host atom's site. Its record has doubts on 5 of 6 places.", "r²SCAN": 2.03, "PBEsol": 2.17, "RPBE": 1.95}, {"member": "amorphous ZrB₂", "note": "In 2 of 6 places it took a host atom's site. Its record has doubts on 2 of 6 places.", "r²SCAN": 2.2, "PBEsol": 2.25, "RPBE": 2.08}, {"member": "amorphous TaB₂", "note": "In 1 of 6 places it took a host atom's site. Its record has doubts on 1 of 6 places.", "r²SCAN": 1.82, "PBEsol": 1.87, "RPBE": 1.72}], "agreement": {"margin": 0.05, "all methods": {"on_each_member's_sign": {"agree": 3, "disagree": 0}, "on_each_pair's_order": {"agree": 3, "disagree": 0}}, "PBEsol against r²SCAN": {"on_each_member's_sign": {"agree": 3, "disagree": 0}, "on_each_pair's_order": {"agree": 3, "disagree": 0}, "mean_difference": 0.08, "mean_absolute_difference_as_percent_of_the_mean_size": 4.0, "mean_absolute_difference_in_changes_between_members_as_percent_of_their_mean_size": 23.7}, "RPBE against r²SCAN": {"on_each_member's_sign": {"agree": 3, "disagree": 0}, "on_each_pair's_order": {"agree": 3, "disagree": 0}, "mean_difference": -0.1, "mean_absolute_difference_as_percent_of_the_mean_size": 5.0, "mean_absolute_difference_in_changes_between_members_as_percent_of_their_mean_size": 10.5}}}, {"quantity": "the mean energy at that hop's top, against the guest's element, in eV", "methods_and_checks": ["Plane-wave PAW DFT, on paths that a learned potential proposed, in cells of 100 to 120 atoms that learned potentials quenched. The other methods are single points on them, and PBEsol's and RPBE's are scaled to their own volumes. This missed its check. It rests on three loose measurements of Cu's activation energy, with a mark of 25% on average. The last probably includes the energy of solution, and our mean top over the element is 58% under it. We found no value that we could use for amorphous Ta–N, Ta–Si–N, Ti–Si–N, W–N or a carbide. In 32 scored cases in metallic glasses the same barrier was on average 53% off, and too low in all. So these single hops' barriers and rates shouldn't be taken for those of long-range diffusion. No solution energy was checked. Sites differ, so in nitrides and carbides a case's mean solution energy has a standard error of about 0.24 eV (34% of its typical size), and its mean barrier one of 0.23 eV (18%). In other hosts those are 0.16 eV (26%) and 0.18 eV (16%)."], "members": [{"member": "amorphous TiB₂", "note": "In 2 of 6 places it took a host atom's site. Its record has doubts on 5 of 6 places.", "r²SCAN": 0.94, "PBEsol": 0.96, "RPBE": 0.92}, {"member": "amorphous ZrB₂", "note": "In 2 of 6 places it took a host atom's site. Its record has doubts on 2 of 6 places.", "r²SCAN": 1.38, "PBEsol": 1.48, "RPBE": 1.36}, {"member": "amorphous TaB₂", "note": "In 1 of 6 places it took a host atom's site. Its record has doubts on 1 of 6 places.", "r²SCAN": 2.07, "PBEsol": 1.88, "RPBE": 1.94}], "agreement": {"margin": 0.05, "all methods": {"on_each_member's_sign": {"agree": 3, "disagree": 0}, "on_each_pair's_order": {"agree": 3, "disagree": 0}}, "PBEsol against r²SCAN": {"on_each_member's_sign": {"agree": 3, "disagree": 0}, "on_each_pair's_order": {"agree": 3, "disagree": 0}, "mean_difference": -0.0233, "mean_absolute_difference_as_percent_of_the_mean_size": 7.1, "mean_absolute_difference_in_changes_between_members_as_percent_of_their_mean_size": 25.7}, "RPBE against r²SCAN": {"on_each_member's_sign": {"agree": 3, "disagree": 0}, "on_each_pair's_order": {"agree": 3, "disagree": 0}, "mean_difference": -0.0567, "mean_absolute_difference_as_percent_of_the_mean_size": 3.9, "mean_absolute_difference_in_changes_between_members_as_percent_of_their_mean_size": 9.7}}}]}